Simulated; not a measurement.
{"film": "CoAl", "face": "CoAl(110)", "precursor": "Co(EtCp)2", "co_reactants": ["AlH3(N(CH3)3)"], "abbreviations": {"EtCpH": "1-ethylcyclopentadiene, C7H10", "EtCp": "ethylcyclopentadienyl, C7H9"}, "about": "A calculated cycle of thermal atomic layer deposition (ALD), in growth on one face of the film itself, so it says nothing of nucleation on another material. Its values are calculated, and use a measurement only where they say so. The precursor and the process may never have been tried, and volatility wasn't calculated. * marks an adsorbed species, (g) a gas and (s) a solid. Formulas show which atoms are joined, and no multiple bonds.", "caveat": "In rev-vdW-DF2's tests of this slab with Cl, CO and an adatom, a finer k-mesh than the energies' moved an energy of adsorption by up to 0.02 eV (0.8%), a wider cell (where the site was the same) by 0.006 eV (0.3%), and more held layers by 0.04 eV (1.9%), where the percentages are of those energies' mean size. The clean slab has no moment in rev-vdW-DF2, but r²SCAN+rVV10 has a magnetic state that is 41 meV an atom lower, which isn't used.", "series": ["Thermal ALD on CoAl(110) with AlH3(N(CH3)3), in which the metal's precursor changes", "Thermal ALD on CoAl(110) from Co(EtCp)2, in which the co-reactant changes", "Thermal ALD from Co(EtCp)2 and AlH3(N(CH3)3), in which the film or its face changes"], "conditions": "Co(EtCp)2 at 10 Pa for 2 s, then AlH3(N(CH3)3) at 100 Pa for 10 s, each followed by 5 s in vacuum.", "method": {"slab": "The slab was cut from the crystal at rev-vdW-DF2's lattice (a = 2.839 Å), and is 6.2 Å thick, with its lowest 50% of atoms held and Al and Co outermost. It's the face that NiAl and RhAl have lowest in rev-vdW-DF2, and its surface energy is 5% above that of CoAl's own lowest, (210), at the middle of the film's range of chemical potentials.", "dft": "Plane-wave PAW DFT in our DFT code. Each adsorbed fragment and each step was calculated alone on a slab about 11 to 14 Å wide. Learned potentials proposed poses and paths, and rev-vdW-DF2 gave the structures and the adsorbates' harmonic vibrations. r²SCAN+rVV10, optB88-vdW and RPBE are single points on those. optB88-vdW is close kin to rev-vdW-DF2, so their agreement shows little. RPBE has no dispersion, and can leave a molecule unbound on those structures, which acts as a false barrier to its landing, so its kinetics means little for bulky precursors. r²SCAN+rVV10 would make this slab a magnet, so for states with a moment it ran without spin, and rev-vdW-DF2's change with spin was added. ", "network": "The steps were listed by rule: the loss of each ligand, the scissions of small fragments, chosen transfers of H and of ligands, and the ways to volatile products. A step outside that list may be faster. A metal complex or silane that any of our cycles doses is taken only in the pose in which it lands, even where a step makes it on the face. Some have a form that is lower by 0.2 to about 2 eV, so such a step can be far too slow. A larger ligand breaks down only by the one or two routes that a rough search with the learned potential PET-MAD found easiest, and takes H in one order. That choice matters: for one Ru precursor, adding other cycles' carbon fragments cut the growth 7 to 600 times, and the precursor's own deposition thousands of times. The co-reactant by itself runs on all this cycle's steps, which depend on the precursor's ligands, so its own deposit, and whether growth counts as self-limited, can differ greatly between cycles on one face.", "rates": "Harmonic transition-state theory, on the adsorbates' own modes less a saddle's lowest, with those under 50 cm⁻¹ raised to that, and ideal gases with their full entropy. There's no tunnelling, and equivalent paths count once. Diffusion and a molecule's landing in its adsorbed state are assumed to have no barrier. An atom joins or leaves a solid, with no barrier, as a bare adatom. On a flat face a lone one usually lies well above the solid, so the last ligand may leave more easily at a real step or island. A metal atom can also do so with one of the face's O, as at a kink, and in a further run with one halogen. Either can give etching, which may or may not be real. Where DFT's layers of a compound film's own elements, or of Al or Zn, gather into islands, atoms also pass straight between those and the solids, which can speed etching as well as growth, though a step's values are a lone adatom's. Other atoms first have to leave theirs.", "simulation": "Our own mean-field rate equations, with 15 sites a nm² and nothing fitted to measurements, ran from the clean face for up to 100 cycles. Residues can go on building up for thousands, so even a growth that isn't marked as still changing may later fall, or stop. By-products never return, one with a metal, Si or B but no C or H leaves no faster than its vapour pressure in that functional allows (where it isn't also a reactant, and the calculated solids and 100 Pa of O2 can make it up; RPBE's is often many powers of ten above the others', and can give false etching), and the face keeps its structure. In a cycle, residues stay on top and block the face, and a solid that their chemical potentials favour is only noted. The precursor was also run by itself, on the steps that all its cycles on this face share, and once more with its metal's carbides, nitrides, oxides and phosphides free to grow and one atomic layer of the film within reach. Any carbon of its own can also become graphite, with no barrier, in a third such run, and in no other. In those three its own O, and its N except on a nitride, are crowded as its other fragments are. No other solid has a surface of its own, so the model can miss the growth of an oxide that ends a real window. The cycles ended sooner only where they repeated exactly, or were very slow to integrate. Any others are marked as still changing if their deposit varied by over 5% plus 0.005 atoms a nm² in the last 30, unless they swing. A swing's mean can depend on the time steps. The metal and each calculated compound of the film's two elements can grow, with no barrier to nucleation or to mixing, though a bare metal atom reaches a compound only through its pure solid, and one atomic layer of the earlier film can react in each cycle, or in the whole of a reactant's run by itself. Many windows rest on that depth. Bare foreign adatoms that are under 1e-20 a site name no solid, unless the face also holds islands of them, or bare carbon chains.", "crowding": "A fragment's binding weakens as in DFT's layers of it, or of one with the same two or more atoms other than H, and steeply beyond the densest, which a small cell can make too sharp for a large ligand. Any other, and NH3, is raised by the layer's spreading pressure times its van der Waals footprint, and if it's volatile by at most its binding. Any attraction in DFT's layers is left out, unless single atoms gather into islands. A gas with a calculated vapour pressure counts as volatile above 1e-4 Pa, a sharp switch that can itself start or stop the growth. Only this cycle's own layers lend their curves, so another cycle on this face may crowd the same fragment differently. A molecule that may lie on top of the layer takes almost no room, so one that evaporates slowly can pile up past a layer. A metal complex's saddle is raised as its reactants are, and any other by the mean of its two sides. There are no hydrogen bonds between unlike species, so NH3 and H2O are hindered too much. In 5678 of our rev-vdW-DF2 calculations of a fragment or a saddle in a layer of another, made after this rule was chosen, the mean rise was 0.52 eV, and 0.80 eV by this rule, whose mean error was 0.50 eV (77% of the rises' mean size). 40% of those layers were of O, CO, Cl or F, and 75% on pure metals. A full layer can jam, since a step's products need their whole size in it, which can give a false lack of growth. Growth can be very sensitive to those sizes: making one residue 7% smaller cut one cycle's a hundredfold, and giving fragments that differ only in H their own sizes, in place of one, moved some onsets by over 200 K, in several functionals alike. The model also assumes that H crowds only H, that bare metal atoms crowd only each other, that a co-reactant's own O, N, halogen, Si, B, Al or Zn species crowd only each other (but for O beside a halide or oxide precursor), and that all the rest crowd each other. In DFT's layers those groups do crowd each other. The assumption stands in for a real layer's defects and for reactions on top of it, so the groups' amounts can add up to more than a real face holds. One further run has a single group. Where a layer was calculated in two cells, and its lone fragment binds more strongly in the wider one than in the narrower, that gain is left out, as is any smaller repulsion. Once off its Al, the alane's amine is crowded with the precursor's residues, on its own layer's curve, but is raised by at most its binding."}, "checks_against_measurements": ["This model missed our pass mark against published processes (70% of each outcome right, and temperatures within 50 K, better than guessing their median and 75% in order). So did an earlier version, whose cases guided its changes. It ran at its own doses, on flat faces, and is fitted to no case, but wasn't built blind to any. Growth counted, self-limited or not, at any temperature that the paper tried, unless one foreign solid stayed favoured. The figures are rev-vdW-DF2's. Its new cases are too few for a pass. Of 6 processes that grew the metal, it grew it in 3, but all of those are just old cases with one more dose. In 6 that grew an oxide or a nitride, it grew no metal, but nothing else either. For 7 precursors, its temperatures of decomposition were a mean 219 K from the published ones (42% of the absolute temperature; +162 K with its sign), or 120 K (23%; +40 K) if their carbon can become graphite, against 85 K for guessing their median. Many of the published ones are only upper bounds, and one is disputed. On the old cases, which are no test of the changes, it grew the metal in 19 of the 24 that did (RPBE in 4, and rev-vdW-DF2 in 2 if every adsorbate crowds every other), and wrongly in 3 of the 11 that didn't. It was off by 78 K (16%; +58 K) in 18 lowest reported temperatures of growth, against 47 K for guessing, and by 267 K (50%; +255 K) in 8 of decomposition, or 126 K (24%; +37 K) with graphite, against 86 K. Temperatures outside 50 to 650 °C count as those ends, and without graphite 9 of the 15 precursors didn't decompose below 650 °C. Most of the processes that grew the metal burn the ligands of Ru, Rh or Ir, and none confirms the model's growth from a chloride, or of a silicide or an aluminide.", "Against the tabulated enthalpies of 26 whole reactions of 12 precursors (halides, carbonyls and RuO₄), for each molecule of precursor, the mean absolute error was 1.57 eV (47% of the mean size) in rev-vdW-DF2, 1.59 (47%) in r²SCAN+rVV10, 1.94 (57%) in optB88-vdW and 1.76 (52%) in RPBE. Every one was too far uphill in every method, so the methods' spread doesn't show this error. VASP repeated three of them in all but RPBE, and was a further 0.05 to 0.36 eV uphill (2% to 13% of the error). In rev-vdW-DF2, 93 differences between them of over 0.3 eV (5.1 on average) were 15% off, and 95% had the right sign. So rev-vdW-DF2 missed our pass mark (0.5 eV and 15%). For 3 that burn two precursors' ligands, the mean absolute error was 5.53 eV (8.9% of the mean size) in rev-vdW-DF2, 4.46 (7.1%) in r²SCAN+rVV10, 5.67 (9.1%) in optB88-vdW and 4.88 (7.8%) in RPBE. So rev-vdW-DF2 missed our pass mark (the same).", "Against 15 barriers of small molecules on Ru, Rh, Ir and NiAl, derived from measurements (three are those of functionals that match molecular beams, one of them RPBE), the mean absolute error was 0.41 eV (46% of the mean size) in rev-vdW-DF2, 0.50 (55%) in r²SCAN+rVV10, 0.35 (39%) in optB88-vdW and 0.16 (18%) in RPBE. On average rev-vdW-DF2 put the 7 from the gas 0.56 eV (77%) too low, the 5 splittings on the surface 0.29 eV (31%) too low and the 3 recombinations 0.28 eV (22%) too high. In rev-vdW-DF2, 29 differences between them of over 0.2 eV (0.87 on average) were 58% off, and 86% had the right sign. So rev-vdW-DF2 missed our pass mark (0.2 eV and 25%, with differences under 50% off and 85% right in sign). RPBE met it. Trends between faces are barely tested. No measured case had a halogen, a precursor or a large ligand, or was on Mo or a silicide.", "Against 9 binding energies of H, O and small molecules on Ru, Rh and Ir, derived from measurements, the mean absolute error was 0.33 eV (29% of the mean size) in rev-vdW-DF2, 0.49 (43%) in r²SCAN+rVV10, 0.33 (29%) in optB88-vdW and 0.29 (25%) in RPBE. In rev-vdW-DF2, all of them were too strong. RPBE's error is mostly that of NH₃ and two alkanes, which it binds too weakly or not at all. In rev-vdW-DF2, 7 differences between them of over 0.2 eV (0.61 on average) were 25% off, and 100% had the right sign. So rev-vdW-DF2 missed our pass mark (0.2 eV and 25%, with differences under 50% off and 85% right in sign). Trends between faces are barely tested. No measured case had a halogen, a precursor or a large ligand, or was on Mo or a compound."], "this_network": {"fragments": 80, "steps": {"with a saddle": 109, "with no saddle on their lowest proposed path": 3, "with an estimated top": 1}, "layers": 15}, "how_steps_are_given": "Each functional's list is the reaction energy and the barrier (electronic, in eV), and log10 of the rate constant per second at 200, 300 and 400 °C. All are for the bare face, and count from reactants that lie apart, so crowding changes them. A rate is the constant times each reactant's coverage, and a landing's is for one site at its dose's pressure. The bonds and the prefactor are rev-vdW-DF2's, and the prefactor goes with the electronic barrier at 300 °C. The lists of fastest steps rank only scissions, chosen transfers and desorption, and not additions or most other reverse steps, which may be faster.", "cycle": {"simulation": "rev-vdW-DF2's at 400 °C", "outcome": "the cycles deposit an excess of the co-reactant's metal, with solid C favoured; the co-reactant by itself, from the clean face, goes on depositing its own metal", "route": "A closed route for one unit of film, which doesn't run at any useful rate. It's pieced together from the commonest steps in any of that simulation's cycles, with a preference for taking up a co-reactant and for ordinary by-products.", "net": {"reaction": "Co(EtCp)2(g) + AlH3(N(CH3)3)(g) → CoAl(s) + 3/4 CH2CHCCH(g) + 13/2 C2H4(g) + HCN(g)", "electronic energy, and free energy at 200, 300 and 400 °C with each gas at 1 bar, in eV": {"rev-vdW-DF2": [5.34, 0.03, -1.0, -2.02], "r²SCAN+rVV10": [6.0, 0.7, -0.33, -1.35], "optB88-vdW": [5.14, -1.19, -2.22], "RPBE": [3.26, -2.05, -3.08, -4.1]}, "by_other_methods": {"about": "Enthalpy at 298 K, partly from measurement. The gases and the solid's free atoms are in each method, in Gaussians, with rev-vdW-DF2's vibrations. The atoms condense by their elements' measured enthalpies of sublimation (CRC Handbook, 2000), and a compound forms from its elements in rev-vdW-DF2. It has no spin–orbit coupling, whose lowering of a heavy atom would put deposition further downhill. No rate or simulation uses it. Against the tabulated enthalpies of 12 reductions of gaseous halides and oxides by H₂, the mean absolute error was 0.46 eV (20% of the mean size) in ωB97M-V, 0.55 (23%) in ωB97M(2) and 0.35 (15%) in CCSD(T). So ωB97M-V missed our pass mark (0.5 eV and 15%). On the 26 reactions by which the slabs' methods were checked, the mean absolute error was 0.72 eV (21% of the mean size) in ωB97M-V, 0.85 (25%) in ωB97M(2) and 0.32 (9.4%) in CCSD(T). On the 3 that burn ligands, the mean absolute error was 1.68 eV (2.7% of the mean size) in ωB97M-V, 1.68 (2.7%) in ωB97M(2) and 0.32 (2.1%) in CCSD(T) (on the 1 that gave a value). No scored case had Rh or Ir. The double hybrid ωB97M(2) can break down on Ni and Co complexes: it gives 4.0 eV for Ni(CO)4 → Ni + 4 CO, over twice CCSD(T)'s 1.9. No scored case had Co.", "enthalpy_at_25_°C_eV": {"ωB97M-V": 4.34, "ωB97M(2)": 6.13}}}, "doses": [{"dose": "Co(EtCp)2", "sum": "Co(EtCp)2(g) + Al* + 11 CCHCHCC* → CoAl(s) + 13 CCHCHCHC* + CCHCC*", "steps": [{"step": "Co(EtCp)2(g) → Co(EtCp)2*", "rev-vdW-DF2": [-1.73, 0.0, 3.7, 3.7, 3.6], "r²SCAN+rVV10": [-1.8, 0.0, 3.7, 3.7, 3.6], "optB88-vdW": [-1.65, 0.0, 3.7, 3.7, 3.6], "RPBE": [0.12, 0.12, -4.4, -4.1, -3.8]}, {"step": "Co(EtCp)2* → Co(cyclo[C(CHCH3)CHCHCHCH])(EtCp)* + H*", "rev-vdW-DF2": [-0.79, 0.62, 7.2, 8.3, 9.0], "r²SCAN+rVV10": [-0.93, 0.66, 6.8, 7.9, 8.7], "optB88-vdW": [-0.49, 0.67, 6.7, 7.9, 8.7], "RPBE": [0.36, 0.77, 5.7, 7.0, 7.9], "bonds_at_the_saddle": "C–H 1.44 Å", "log10_prefactor": 13.8}, {"step": "Co(cyclo[C(CHCH3)CHCHCHCH])(EtCp)* → Co(EtCp)* + cyclo[C(CHCH3)CHCHCHCH]*", "note": "Its lowest proposed path had no saddle. Any further barrier is the height of a pose on that path over the lowest one.", "rev-vdW-DF2": [-1.03, 0.18, 10.9, 11.3, 11.7], "r²SCAN+rVV10": [-1.05, 11.2, 11.6, 11.9], "optB88-vdW": [-1.26, 0.08, 12.0, 12.2, 12.4], "RPBE": [-1.84, 0.0, 13.0, 13.1, 13.1], "log10_prefactor": 12.9}, {"step": "Co(EtCp)* → Co(cyclo[C(CHCH3)CHCHCHCH])* + H*", "rev-vdW-DF2": [-0.25, 0.68, 7.2, 8.2, 8.9], "r²SCAN+rVV10": [0.74, 6.5, 7.6, 8.4], "optB88-vdW": [0.0, 0.72, 6.8, 7.8, 8.6], "RPBE": [0.31, 0.89, 5.0, 6.3, 7.3], "bonds_at_the_saddle": "C–H 1.75 Å", "log10_prefactor": 14.1}, {"step": "Co(cyclo[C(CHCH3)CHCHCHCH])* → Co* + cyclo[C(CHCH3)CHCHCHCH]*", "rev-vdW-DF2": [0.5, 0.93, 3.3, 5.0, 6.2], "r²SCAN+rVV10": [-0.1, 2.2, 3.8], "optB88-vdW": [0.44, 0.88, 3.9, 5.5, 6.6], "RPBE": [1.03, 2.3, 4.2, 5.5], "bonds_at_the_saddle": "Co–C 2.36 Å", "log10_prefactor": 13.2}, {"step": "cyclo[C(CHCH3)CHCHCHCH]* → cyclo[C(CHCH2)CHCHCHCH]* + H*", "times": "2", "rev-vdW-DF2": [-0.58, 0.26, 10.9, 11.1, 11.3], "r²SCAN+rVV10": [-0.69, 0.18, 11.7, 11.8, 11.9], "optB88-vdW": [0.41, 9.3, 9.8, 10.2], "RPBE": [-0.26, 0.55, 7.8, 8.5, 9.1], "bonds_at_the_saddle": "C–H 1.43 Å", "log10_prefactor": 13.4}, {"step": "cyclo[C(CHCH2)CHCHCHCH]* → cyclo[C(CHCH)CHCHCHCH]* + H*", "times": "2", "rev-vdW-DF2": [-0.23, 0.35, 11.1, 11.5, 11.8], "r²SCAN+rVV10": [-0.23, 0.35, 11.0, 11.4, 11.7], "optB88-vdW": [-0.13, 0.47, 9.7, 10.4, 10.8], "RPBE": [9.9, 10.5, 10.9], "bonds_at_the_saddle": "C–H 1.68 Å", "log10_prefactor": 14.5}, {"step": "cyclo[C(CHCH)CHCHCHCH]* → cyclo[C(CCH)CHCHCHCH]* + H*", "times": "2", "rev-vdW-DF2": [-0.34, 0.7, 6.9, 8.0, 8.8], "r²SCAN+rVV10": [-0.56, 0.59, 8.1, 9.0, 9.6], "optB88-vdW": [-0.25, 0.78, 6.0, 7.2, 8.1], "RPBE": [-0.24, 0.8, 5.8, 7.1, 8.0], "bonds_at_the_saddle": "C–H 1.54 Å", "log10_prefactor": 14.1}, {"step": "cyclo[C(CCH)CHCHCHCH]* → cyclo[C(CCH)CCHCHCH]* + H*", "times": "2", "rev-vdW-DF2": [0.04, 0.67, 7.5, 8.6, 9.4], "r²SCAN+rVV10": [0.1, 0.78, 6.4, 7.7, 8.6], "optB88-vdW": [-0.01, 0.63, 8.0, 9.0, 9.7], "RPBE": [-0.07, 0.57, 8.6, 9.5, 10.1], "bonds_at_the_saddle": "C–H 1.68 Å", "log10_prefactor": 14.5}, {"step": "cyclo[C(CCH)CCHCHCH]* → cyclo[C(CC)CCHCHCH]* + H*", "times": "2", "rev-vdW-DF2": [0.17, 1.06, 3.4, 5.2, 6.5], "r²SCAN+rVV10": [0.13, 1.08, 3.2, 5.0, 6.3], "optB88-vdW": [0.18, 1.08, 3.2, 5.0, 6.3], "RPBE": [0.23, 1.13, 2.7, 4.6, 6.0], "bonds_at_the_saddle": "C–H 1.56 Å", "log10_prefactor": 14.5}, {"step": "cyclo[C(CC)CCHCHCH]* → CCHCHCHCCC*", "times": "2", "rev-vdW-DF2": [0.21, 0.87, 4.8, 6.4, 7.5], "r²SCAN+rVV10": [0.2, 0.93, 4.2, 5.9, 7.0], "optB88-vdW": [0.2, 0.84, 5.0, 6.6, 7.6], "RPBE": [0.2, 0.81, 5.4, 6.8, 7.9], "bonds_at_the_saddle": "C–C 2.18 Å", "log10_prefactor": 14.0}, {"step": "CCHCHCHCCC* → CCHCHCHC* + C2*", "times": "2", "rev-vdW-DF2": [-0.69, 0.33, 9.8, 10.3, 10.7], "r²SCAN+rVV10": [-0.68, 0.27, 10.3, 10.8, 11.1], "optB88-vdW": [-0.75, 0.34, 9.6, 10.2, 10.6], "RPBE": [-0.79, 0.36, 9.4, 10.0, 10.5], "bonds_at_the_saddle": "C–C 1.86 Å", "log10_prefactor": 13.2}, {"step": "CCHCHCC* + H* → CCHCHCHC*", "times": "11", "rev-vdW-DF2": [-0.36, 1.47, -3.0, -0.3, 1.6], "r²SCAN+rVV10": [-0.25, 1.53, -3.7, -0.9, 1.1], "optB88-vdW": [-0.44, 1.49, -3.2, -0.5, 1.4], "RPBE": [-0.56, 1.52, -3.5, -0.7, 1.2], "bonds_at_the_saddle": "C–H 1.55 Å", "log10_prefactor": 12.6}, {"step": "C2* + H* → CHC*", "rev-vdW-DF2": [-0.28, 1.02, 2.3, 4.2, 5.5], "r²SCAN+rVV10": [-0.32, 1.02, 2.3, 4.2, 5.5], "optB88-vdW": [-0.27, 1.06, 1.8, 3.8, 5.2], "RPBE": [-0.35, 0.99, 2.5, 4.4, 5.7], "bonds_at_the_saddle": "C–H 1.62 Å", "log10_prefactor": 13.1}, {"step": "CHC* + C2* → CCHCC*", "rev-vdW-DF2": [-0.45, 0.74, 4.9, 6.3, 7.3], "r²SCAN+rVV10": [-0.42, 0.66, 5.7, 6.9, 7.8], "optB88-vdW": [-0.37, 0.85, 3.7, 5.3, 6.4], "RPBE": [-0.64, 0.68, 5.6, 6.8, 7.7], "bonds_at_the_saddle": "C–C 2.13 Å", "log10_prefactor": 12.8}, {"step": "Co* → Co(s)", "note": "r²SCAN+rVV10's energy is left out, since the adatom's borrowed change with spin wouldn't cancel against the solid's own. That functional's simulation still uses it.", "reaction_energy_eV": {"rev-vdW-DF2": -0.96, "optB88-vdW": -0.91, "RPBE": -0.7}}, {"step": "Co(s) + Al* → CoAl(s)", "reaction_energy_eV": {"rev-vdW-DF2": -0.65, "r²SCAN+rVV10": -0.53, "optB88-vdW": -0.62, "RPBE": -0.77}}]}, {"dose": "AlH3(N(CH3)3)", "sum": "AlH3(N(CH3)3)(g) + 13 CCHCHCHC* + CCHCC* → Al* + 3/4 CH2CHCCH(g) + 11 CCHCHCC* + 13/2 C2H4(g) + HCN(g)", "steps": [{"step": "AlH3(N(CH3)3)(g) → AlH3(N(CH3)3)*", "rev-vdW-DF2": [-3.44, 0.0, 4.9, 4.9, 4.9], "r²SCAN+rVV10": [-3.92, 0.0, 4.9, 4.9, 4.9], "optB88-vdW": [-3.29, 0.0, 4.9, 4.9, 4.9], "RPBE": [-2.48, 0.0, 4.9, 4.9, 4.9]}, {"step": "AlH3(N(CH3)3)* → AlH3* + N(CH3)3*", "rev-vdW-DF2": [0.28, 0.77, 6.4, 7.8, 8.7], "r²SCAN+rVV10": [0.37, 0.88, 5.3, 6.9, 7.9], "optB88-vdW": [0.28, 0.76, 6.5, 7.9, 8.8], "RPBE": [0.38, 0.59, 8.3, 9.4, 10.1], "bonds_at_the_saddle": "Al–N 3.66 Å", "log10_prefactor": 14.6}, {"step": "N(CH3)3* → CH3N(CH2)CH3* + H*", "rev-vdW-DF2": [-0.44, 0.56, 7.8, 8.6, 9.2], "r²SCAN+rVV10": [-0.64, 8.9, 9.5, 10.0], "optB88-vdW": [-0.25, 0.69, 6.5, 7.5, 8.2], "RPBE": [-0.1, 0.8, 5.2, 6.5, 7.4], "bonds_at_the_saddle": "C–H 1.44 Å", "log10_prefactor": 13.5}, {"step": "CH3N(CH2)CH3* → CH3N(CH)CH3* + H*", "rev-vdW-DF2": [-0.31, 0.23, 11.7, 12.0, 12.2], "r²SCAN+rVV10": [-0.28, 0.25, 11.4, 11.8, 12.0], "optB88-vdW": [-0.29, 0.26, 11.3, 11.7, 11.9], "RPBE": [-0.29, 0.26, 11.4, 11.7, 12.0], "bonds_at_the_saddle": "C–H 1.64 Å", "log10_prefactor": 14.0}, {"step": "CH3N(CH)CH3* → CH3N(C)CH3* + H*", "rev-vdW-DF2": [-1.17, 11.6, 11.9, 12.1], "r²SCAN+rVV10": [-1.36, 0.06, 12.7, 12.8, 12.8], "optB88-vdW": [-1.09, 0.2, 11.3, 11.6, 11.8], "RPBE": [-1.29, 0.17, 11.6, 11.9, 12.1], "bonds_at_the_saddle": "C–H 1.15 Å", "log10_prefactor": 13.3}, {"step": "CCHCHCHC* → CCHCHCC* + H*", "times": "13", "rev-vdW-DF2": [0.36, 1.83, -4.7, -1.6, 0.6], "r²SCAN+rVV10": [0.25, 1.78, -4.2, -1.1, 1.0], "optB88-vdW": [0.44, 1.93, -5.7, -2.4, -0.1], "RPBE": [0.56, 2.08, -7.3, -3.7, -1.2], "bonds_at_the_saddle": "C–H 1.55 Å", "log10_prefactor": 14.5}, {"step": "CH3N(C)CH3* → CH3N(C)CH2* + H*", "rev-vdW-DF2": [0.31, 1.37, -0.1, 2.2, 3.8], "r²SCAN+rVV10": [0.26, 1.38, -0.1, 2.2, 3.8], "optB88-vdW": [0.41, 1.49, -1.3, 1.2, 3.0], "RPBE": [0.49, 1.55, -2.0, 0.7, 2.5], "bonds_at_the_saddle": "C–H 1.44 Å", "log10_prefactor": 14.3}, {"step": "CH3N(C)CH2* → CH3NC* + CH2*", "rev-vdW-DF2": [-0.28, 0.94, 4.0, 5.6, 6.8], "r²SCAN+rVV10": [-0.55, 0.94, 3.9, 5.6, 6.7], "optB88-vdW": [-0.22, 0.93, 4.1, 5.7, 6.9], "RPBE": [-0.17, 0.96, 3.7, 5.4, 6.6], "bonds_at_the_saddle": "N–C 1.96 Å", "log10_prefactor": 13.9}, {"step": "CCHCHCC* → CHCHCC* + C*", "times": "2", "rev-vdW-DF2": [0.51, 1.64, -4.9, -1.9, 0.1], "r²SCAN+rVV10": [0.36, 1.57, -4.2, -1.3, 0.7], "optB88-vdW": [0.54, 1.69, -5.4, -2.4, -0.2], "RPBE": [0.81, 1.89, -7.6, -4.2, -1.8], "bonds_at_the_saddle": "C–C 1.96 Å", "log10_prefactor": 12.5}, {"step": "AlH3* → AlH2* + H*", "rev-vdW-DF2": [0.01, 13.0, 13.1, 13.1], "r²SCAN+rVV10": [0.02, 13.0, 13.1, 13.1], "optB88-vdW": [0.02, 13.0, 13.1, 13.1], "RPBE": [0.01, 13.0, 13.1, 13.1], "bonds_at_the_saddle": "Al–H 2.23 Å", "log10_prefactor": 13.2}, {"step": "CHCHCC* → CCHCC* + H*", "times": "5/4", "rev-vdW-DF2": [-0.14, 0.55, 9.1, 9.9, 10.5], "r²SCAN+rVV10": [-0.21, 0.56, 9.0, 9.8, 10.4], "optB88-vdW": [-0.07, 0.63, 8.2, 9.1, 9.8], "RPBE": [-0.07, 0.63, 8.2, 9.1, 9.8], "bonds_at_the_saddle": "C–H 1.60 Å", "log10_prefactor": 14.7}, {"step": "CCHCC* → CHC* + C2*", "times": "9/4", "rev-vdW-DF2": [0.45, 1.19, 0.2, 2.3, 3.8], "r²SCAN+rVV10": [0.42, 1.09, 1.2, 3.2, 4.5], "optB88-vdW": [0.37, 1.22, -0.2, 2.0, 3.6], "RPBE": [0.64, 1.32, -1.2, 1.2, 2.8], "bonds_at_the_saddle": "C–C 2.13 Å", "log10_prefactor": 12.7}, {"step": "CH3NC* → CH2NC* + H*", "rev-vdW-DF2": [0.14, 1.14, 1.6, 3.4, 4.7], "r²SCAN+rVV10": [0.21, 1.17, 1.3, 3.1, 4.5], "optB88-vdW": [0.17, 1.2, 0.9, 2.9, 4.2], "RPBE": [0.1, 1.34, -0.5, 1.6, 3.2], "bonds_at_the_saddle": "C–H 1.70 Å", "log10_prefactor": 13.5}, {"step": "CH2NC* → CN* + CH2*", "rev-vdW-DF2": [-0.41, 0.68, 5.7, 6.9, 7.7], "r²SCAN+rVV10": [-0.77, 0.57, 6.8, 7.8, 8.5], "optB88-vdW": [-0.32, 5.2, 6.4, 7.3], "RPBE": [-0.07, 0.87, 3.6, 5.2, 6.2], "bonds_at_the_saddle": "N–C 1.79 Å", "log10_prefactor": 12.8}, {"step": "AlH2* → AlH* + H*", "rev-vdW-DF2": [-0.11, 0.03, 13.0, 13.1, 13.1], "r²SCAN+rVV10": [-0.08, 0.04, 13.0, 13.1, 13.1], "optB88-vdW": [-0.09, 0.04, 13.0, 13.1, 13.1], "RPBE": [-0.09, 0.04, 13.0, 13.1, 13.1], "bonds_at_the_saddle": "Al–H 2.32 Å", "log10_prefactor": 13.3}, {"step": "AlH* → Al* + H*", "rev-vdW-DF2": [-0.25, 11.8, 12.1, 12.3], "r²SCAN+rVV10": [-0.26, 11.8, 12.0, 12.2], "optB88-vdW": [0.23, 11.1, 11.4, 11.7], "RPBE": [-0.08, 0.3, 10.3, 10.8, 11.2], "bonds_at_the_saddle": "Al–H 2.10 Å", "log10_prefactor": 13.5}, {"step": "CH2* → CH* + H*", "times": "2", "rev-vdW-DF2": [-0.65, 0.05, 12.9, 12.9, 12.9], "r²SCAN+rVV10": [-0.65, 0.06, 12.8, 12.8, 12.9], "optB88-vdW": [-0.65, 0.06, 12.7, 12.8, 12.8], "RPBE": [-0.62, 0.06, 12.8, 12.8, 12.9], "bonds_at_the_saddle": "C–H 1.50 Å", "log10_prefactor": 13.3}, {"step": "CHCHCC* + H* → CH2CHCC*", "times": "3/4", "rev-vdW-DF2": [0.42, 0.61, 6.2, 7.4, 8.2], "r²SCAN+rVV10": [0.43, 0.61, 6.2, 7.4, 8.2], "optB88-vdW": [0.41, 0.62, 6.1, 7.3, 8.1], "RPBE": [0.38, 0.61, 6.2, 7.4, 8.2], "bonds_at_the_saddle": "C–H 1.65 Å", "log10_prefactor": 12.8}, {"step": "CH2CHCC* + H* → CH2CHCCH*", "times": "3/4", "rev-vdW-DF2": [-0.01, 0.91, 3.5, 5.2, 6.4], "r²SCAN+rVV10": [-0.06, 1.0, 2.5, 4.4, 5.7], "optB88-vdW": [-0.01, 0.92, 3.3, 5.1, 6.3], "RPBE": [0.02, 0.92, 3.3, 5.0, 6.3], "bonds_at_the_saddle": "C–H 1.59 Å", "log10_prefactor": 13.2}, {"step": "CH2CHCCH* → CH2CHCCH(g)", "times": "3/4", "rev-vdW-DF2": [3.13, 3.13, -13.9, -8.0, -4.0], "r²SCAN+rVV10": [3.69, 3.69, -19.7, -12.9, -8.1], "optB88-vdW": [2.86, 2.86, -11.0, -5.7, -2.0], "RPBE": [1.84, 1.84, -0.1, 3.3, 5.7], "log10_prefactor": 19.5}, {"step": "CN* + H* → HCN*", "rev-vdW-DF2": [0.03, 1.0, 2.5, 4.3, 5.7], "r²SCAN+rVV10": [0.03, 1.07, 1.7, 3.7, 5.1], "optB88-vdW": [0.02, 1.03, 2.2, 4.1, 5.4], "RPBE": [0.11, 0.99, 2.5, 4.4, 5.7], "bonds_at_the_saddle": "C–H 1.41 Å", "log10_prefactor": 13.1}, {"step": "HCN* → HCN(g)", "rev-vdW-DF2": [2.29, 2.29, -6.8, -2.6, 0.3], "r²SCAN+rVV10": [2.67, 2.67, -10.8, -5.9, -2.5], "optB88-vdW": [2.17, 2.17, -5.5, -1.6, 1.2], "RPBE": [1.47, 1.47, 1.9, 4.6, 6.4], "log10_prefactor": 17.5}, {"step": "C2* + H* → CHC*", "times": "9/4", "values": "as above"}, {"step": "CHC* + H* → CH2C*", "times": "9/2", "rev-vdW-DF2": [0.02, 0.92, 3.8, 5.5, 6.7], "r²SCAN+rVV10": [0.06, 0.96, 3.3, 5.1, 6.4], "optB88-vdW": [0.0, 0.95, 3.4, 5.2, 6.5], "RPBE": [0.81, 4.9, 6.4, 7.5], "bonds_at_the_saddle": "C–H 1.48 Å", "log10_prefactor": 13.6}, {"step": "CH2C* + H* → CH2CH*", "times": "9/2", "rev-vdW-DF2": [0.51, 0.88, 3.4, 5.1, 6.2], "r²SCAN+rVV10": [0.62, 1.01, 2.1, 4.0, 5.3], "optB88-vdW": [0.47, 0.86, 3.6, 5.2, 6.4], "RPBE": [0.91, 3.1, 4.8, 6.0], "bonds_at_the_saddle": "C–H 1.58 Å", "log10_prefactor": 12.8}, {"step": "C* + H* → CH*", "times": "2", "rev-vdW-DF2": [0.14, 1.04, 2.1, 4.0, 5.4], "r²SCAN+rVV10": [0.25, 1.1, 1.4, 3.5, 4.9], "optB88-vdW": [0.1, 1.05, 2.0, 3.9, 5.3], "RPBE": [-0.11, 1.03, 2.2, 4.1, 5.5], "bonds_at_the_saddle": "C–H 1.53 Å", "log10_prefactor": 13.2}, {"step": "2 CH* → C2H2*", "times": "2", "rev-vdW-DF2": [-0.31, 1.3, -1.4, 1.1, 2.8], "r²SCAN+rVV10": [-0.37, 1.34, -1.8, 0.7, 2.5], "optB88-vdW": [-0.34, 1.24, -0.7, 1.6, 3.3], "RPBE": [-0.26, 1.37, -2.1, 0.5, 2.3], "bonds_at_the_saddle": "C–C 2.11 Å", "log10_prefactor": 12.5}, {"step": "C2H2* + H* → CH2CH*", "times": "2", "rev-vdW-DF2": [0.78, 1.27, -0.6, 1.8, 3.5], "r²SCAN+rVV10": [0.98, 1.47, -2.8, 0.0, 2.0], "optB88-vdW": [0.72, -0.3, 2.0, 3.7], "RPBE": [0.63, 1.23, -0.2, 2.2, 3.8], "bonds_at_the_saddle": "C–H 1.56 Å", "log10_prefactor": 13.0}, {"step": "CH2CH* + H* → C2H4*", "times": "13/2", "rev-vdW-DF2": [0.2, 0.5, 7.4, 8.4, 9.1], "r²SCAN+rVV10": [0.22, 0.52, 7.3, 8.3, 9.0], "optB88-vdW": [0.18, 0.52, 7.3, 8.3, 9.0], "RPBE": [0.51, 7.4, 8.3, 9.0], "bonds_at_the_saddle": "C–H 1.70 Å", "log10_prefactor": 12.8}, {"step": "C2H4* → C2H4(g)", "times": "13/2", "rev-vdW-DF2": [1.4, 1.4, 2.4, 5.0, 6.7], "r²SCAN+rVV10": [1.69, 1.69, -0.7, 2.4, 4.5], "optB88-vdW": [4.0, 6.3, 7.8], "RPBE": [0.61, 0.61, 10.8, 11.9, 12.6], "log10_prefactor": 17.2}]}]}, "competing_reactions": {"fastest_steps_of_each_reactant_and_ligand": {"Co(EtCp)2*": [{"step": "Co(EtCp)2* → Co(cyclo[C(CHCH3)CHCHCHCH])(EtCp)* + H*", "values": "as above"}, {"step": "Co(EtCp)2* → Co(EtCp)2(g)", "rev-vdW-DF2": [1.73, 1.73, 1.4, 4.5, 6.7], "r²SCAN+rVV10": [1.8, 1.8, 0.6, 3.9, 6.2], "optB88-vdW": [1.65, 1.65, 2.2, 5.2, 7.3], "RPBE": [-0.12, 0.0, 13.0, 13.1, 13.1], "log10_prefactor": 19.8}, {"step": "Co(EtCp)2* → Co(EtCp)* + (EtCp)*", "note": "Its top is the highest of several saddles.", "rev-vdW-DF2": [-1.36, 1.4, 3.4, 4.8], "r²SCAN+rVV10": [-1.32, 1.32, -0.3, 2.0, 3.7], "optB88-vdW": [-1.38, 1.13, 1.8, 3.7, 5.1], "RPBE": [-1.24, 1.05, 2.5, 4.4, 5.7], "bonds_at_the_saddle": "Co–C 2.04 Å", "log10_prefactor": 13.6}], "AlH3(N(CH3)3)*": [{"step": "AlH3(N(CH3)3)* → AlH2(N(CH3)3)* + H*", "rev-vdW-DF2": [0.04, 13.0, 13.1, 13.1], "r²SCAN+rVV10": [-0.28, 0.05, 12.9, 13.0, 13.0], "optB88-vdW": [-0.03, 0.05, 12.9, 12.9, 13.0], "RPBE": [-0.1, 0.04, 13.0, 13.1, 13.1], "bonds_at_the_saddle": "Al–H 2.31 Å", "log10_prefactor": 13.4}, {"step": "AlH3(N(CH3)3)* → AlH3* + N(CH3)3*", "values": "as above"}, {"step": "AlH3(N(CH3)3)* → AlH3(N(CH3)3)(g)", "rev-vdW-DF2": [3.44, 3.44, -18.8, -12.6, -8.3], "r²SCAN+rVV10": [3.92, 3.92, -24.0, -16.8, -11.9], "optB88-vdW": [3.29, 3.29, -17.3, -11.3, -7.2], "RPBE": [2.48, 2.48, -8.6, -4.1, -1.1], "log10_prefactor": 17.6}], "(EtCp)*": [{"step": "(EtCp)* → cyclo[C(CHCH3)CHCHCHCH]* + H*", "rev-vdW-DF2": [0.25, 11.1, 11.3, 11.5], "r²SCAN+rVV10": [-0.66, 12.2, 12.2, 12.2], "optB88-vdW": [-0.36, 0.34, 10.2, 10.6, 10.8], "RPBE": [-0.24, 0.49, 8.6, 9.2, 9.7], "bonds_at_the_saddle": "C–H 1.46 Å", "log10_prefactor": 13.5}], "N(CH3)3*": [{"step": "N(CH3)3* → N(CH3)3(g)", "rev-vdW-DF2": [0.93, 0.93, 7.6, 9.1, 10.2], "r²SCAN+rVV10": [0.97, 0.97, 7.2, 8.8, 9.9], "optB88-vdW": [1.02, 1.02, 6.7, 8.4, 9.5], "RPBE": [0.07, 0.07, 13.0, 13.1, 13.1], "log10_prefactor": 17.3}, {"step": "N(CH3)3* → CH3N(CH2)CH3* + H*", "values": "as above"}]}, "the_precursor_alone": {"about": "One dose and purge of the precursor on the clean face at 400 °C, in rev-vdW-DF2's simulation.", "gases_given_off_less_taken_up_per_nm2": {"H2(g)": 9.9, "Co(EtCp)2(g)": -1.6}, "left_on_each_nm2": {"CCHCHCC*": 2.3, "CCHCC*": 1.6, "CCHCHCHC*": 0.94, "Co*": 0.28}, "one_of_its_routes": "Co(EtCp)2(g) → Co(s) + 2 CCHCHCHC* + CCHCC* + 11/2 H2(g)", "steps": [{"step": "Co(EtCp)2(g) → Co(EtCp)2*", "values": "as above"}, {"step": "Co(EtCp)2* → Co(cyclo[C(CHCH3)CHCHCHCH])(EtCp)* + H*", "values": "as above"}, {"step": "Co(cyclo[C(CHCH3)CHCHCHCH])(EtCp)* → Co(EtCp)* + cyclo[C(CHCH3)CHCHCHCH]*", "values": "as above"}, {"step": "Co(EtCp)* → Co(cyclo[C(CHCH3)CHCHCHCH])* + H*", "values": "as above"}, {"step": "Co(cyclo[C(CHCH3)CHCHCHCH])* → Co* + cyclo[C(CHCH3)CHCHCHCH]*", "values": "as above"}, {"step": "cyclo[C(CHCH3)CHCHCHCH]* → cyclo[C(CHCH2)CHCHCHCH]* + H*", "times": "2", "values": "as above"}, {"step": "cyclo[C(CHCH2)CHCHCHCH]* → cyclo[C(CHCH)CHCHCHCH]* + H*", "times": "2", "values": "as above"}, {"step": "cyclo[C(CHCH)CHCHCHCH]* → cyclo[C(CCH)CHCHCHCH]* + H*", "times": "2", "values": "as above"}, {"step": "cyclo[C(CCH)CHCHCHCH]* → cyclo[C(CCH)CCHCHCH]* + H*", "times": "2", "values": "as above"}, {"step": "cyclo[C(CCH)CCHCHCH]* → cyclo[C(CC)CCHCHCH]* + H*", "times": "2", "values": "as above"}, {"step": "cyclo[C(CC)CCHCHCH]* → CCHCHCHCCC*", "times": "2", "values": "as above"}, {"step": "CCHCHCHCCC* → CCHCHCHC* + C2*", "times": "2", "values": "as above"}, {"step": "C2* + H* → CHC*", "values": "as above"}, {"step": "CHC* + C2* → CCHCC*", "values": "as above"}, {"step": "2 H* → H2*, with no saddle by assumption", "times": "11/2", "note": "Many starts of H2* fell apart as they relaxed on the learned potential PET-MAD, so the simulation lets it split and rejoin with no saddle, beside any path that has one. DFT didn't test that.", "reaction_energy_eV": {"rev-vdW-DF2": 1.43, "r²SCAN+rVV10": 1.67, "optB88-vdW": 1.3, "RPBE": 1.2}}, {"step": "H2* → H2(g)", "times": "11/2", "rev-vdW-DF2": [0.04, 0.04, 11.6, 11.5, 11.4], "r²SCAN+rVV10": [0.04, 0.04, 11.7, 11.6, 11.5], "optB88-vdW": [0.05, 0.05, 11.5, 11.4, 11.3], "RPBE": [0.0, 0.0, 12.1, 11.9, 11.8], "log10_prefactor": 11.9}, {"step": "Co* → Co(s)", "values": "as above"}]}, "by_thermodynamics": {"about": "Each reactant's most favourable overall reaction by itself or with the film, whatever its rate, among the calculated solids and this network's gases, by rev-vdW-DF2's free energy at 300 °C.", "Co(EtCp)2": {"reaction": "Co(EtCp)2(g) → Co(s) + 19/2 C(s) + 9/2 CH4(g)", "electronic energy, and free energy at 200, 300 and 400 °C with each gas at 1 bar, in eV": {"rev-vdW-DF2": [-5.18, -7.31, -7.7, -8.08], "r²SCAN+rVV10": [-5.29, -7.42, -7.81, -8.19], "optB88-vdW": [-5.34, -7.47, -7.86, -8.23], "RPBE": [-4.39, -6.52, -6.92, -7.29]}, "agreement": "The functionals agree on the sign at 300 °C, where they differ by up to 0.94 eV, or 12% of its mean size."}, "AlH3(N(CH3)3)": {"reaction": "AlH3(N(CH3)3)(g) → AlN(s) + 3 CH4(g)", "electronic energy, and free energy at 200, 300 and 400 °C with each gas at 1 bar, in eV": {"rev-vdW-DF2": [-4.87, -5.97, -6.21, -6.44], "r²SCAN+rVV10": [-5.29, -6.39, -6.63, -6.86], "optB88-vdW": [-4.94, -6.04, -6.27, -6.5], "RPBE": [-4.98, -6.09, -6.32, -6.55]}, "agreement": "The functionals agree on the sign at 300 °C, where they differ by up to 0.42 eV, or 7% of its mean size."}}, "decomposition_in_the_gas": {"method": "Single points in Gaussian bases in our DFT code, on PBE0-D3(BJ) structures, for the single steps that a search with the learned potential OrbMol-v2 found likeliest. Saddles have transition-state theory's rates, and bonds that break without one a ceiling, from rejoining at every collision. The rates are for 10 Pa of the vapour in 100 Pa of N2, and are forward ones alone, so less is lost where the products rejoin. Surfaces, chains and routes of several steps aren't counted, and can be far faster. Against 5 measured rates of silanes' and aluminium alkyls' eliminations at high pressure, the rates were off by a mean factor of 18.1 in ωB97M-V, 19.8 in PBE0-D3(BJ) and 86.0 in r²SCAN-D4. As free-energy barriers, in ωB97M-V, 8 differences between them of over 0.2 eV (0.68 on average) were 29% off, and 100% had the right sign. So ωB97M-V missed our pass mark (tenfold, with differences under 50% off and 85% right in sign). No transition metal's rate was checked, nor the slowing at low pressure. These rates aren't in the simulation.", "Co(EtCp)2": {"fastest_at_400_°C": "Co(EtCp)2 → Co(cyclo[C(CH2)CHCHCHCH])(EtCp) + CH3", "doubts": ["Some of these results are doubtful; see the notes after them."], "log10 of a ceiling on the calculated channels' forward rate per second at 200, 300 and 400 °C": {"ωB97M-V": [-14.2, -8.6, -4.6], "PBE0-D3(BJ)": [-12.2, -7.0, -3.3], "r²SCAN-D4": [-6.2, -2.0, 0.9], "ωB97M(2)": [-1.8, 1.6, 4.0]}, "notes_on_the_results": {"doubts": ["The energy of Co(EtCp)2 → Co(cyclo[C(CH2)CHCHCHCH])(EtCp) + CH3 by ωB97M(2) lies 40 kJ/mol outside the other functionals' 238 to 310 (all electronic). Either side may be wrong."]}}, "AlH3(N(CH3)3)": {"fastest_at_400_°C": "AlH3(N(CH3)3) → AlH3 + N(CH3)3", "log10 of a ceiling on the calculated channels' forward rate per second at 200, 300 and 400 °C": {"ωB97M-V": [2.3, 4.2, 5.3], "PBE0-D3(BJ)": [2.3, 4.2, 5.3], "r²SCAN-D4": [2.0, 4.1, 5.2], "ωB97M(2)": [2.2, 4.2, 5.3], "CCSD(T)": [2.1, 4.1, 5.3]}}}}, "simulated_growth": {"about": "Simulated every 25 °C. Growth is the metal's atoms a nm² in the last cycle, and counts from 0.15. It's unlimited, as in chemical vapour deposition, if it's over 30 or if a dose of the precursor by itself still deposits over a quarter as much after 200 to 1,900 s of it, on the shared steps, which lack any traps or routes that this cycle's add. That deposit may then still be changing, by tenfold or more. What one reactant deposits otherwise is named at about that share, and etching is a net loss of the metal. Such rates assume an endless supply of gas. Self-limited growth needn't be saturated, since the cycle may clear the residues that stop a reactant by itself. A window is where growth is self-limited, the metal's share of the deposit is within 9 at.% of the film's, the precursor doesn't go on depositing with its residues, and no foreign solid is named. One is named only if it's favoured at the end of every dose (in unlimited growth, of the precursor's), among the elements and the incomplete set of compounds, nearly all binary, that were calculated. The face also has to hold over one atom a nm² of each of its foreign elements, even if only in whole ligands, so a solid may be favoured within a window too. Of several, the one that gains most for each of its atoms is named, though another may be more stable. All four functionals put every checked deposition from a halide, a carbonyl or RuO4 too far uphill, by about half of its enthalpy's mean size, so a lack of growth, or etching, may be false even where they agree.", "doubt": "The precursor's carbon has no sink in the model's main runs, so any that stays shuts the face, and limits the growth by assumption. A lack of deposition by the precursor alone, or a window's upper end, is therefore no sign that it's stable. In the other limit, if its carbon can also become graphite with no barrier, which may be too easy, the precursor alone first goes on depositing at 550 °C in rev-vdW-DF2. Only bare C atoms and chains become graphite, so any other fragments can jam the face, and delay that by over 100 K.", "rev-vdW-DF2": {"outcomes": {"50 °C": "the cycles deposit an excess of the co-reactant's metal, with solid Al4C3 favoured; the co-reactant by itself, from the clean face, goes on depositing its own metal", "75 to 300 °C": "the cycles deposit an excess of the co-reactant's metal, with solid AlN favoured; the co-reactant by itself, from the clean face, goes on depositing its own metal", "325 to 650 °C": "the cycles deposit an excess of the co-reactant's metal, with solid C favoured; the co-reactant by itself, from the clean face, goes on depositing its own metal"}, "°C": [100, 150, 200, 250, 300, 350, 400], "Co in a cycle": [0, 0, 0, 0, 0, 0, 0], "Al in a cycle": [1100000, 8800000, 83000, 350000, 2000000, 9800000, 11000000], "Co from the precursor alone, with no sink for its carbon": [0, 0, 0, 0, 0, 0, 0], "Co from the precursor alone, if its residues can form solids, and its carbon graphite, with no barrier": [0, 0, 0, 0, 0, 0, 0], "atoms from AlH3(N(CH3)3) alone, in one dose after a long exposure of the clean face": [1100000, 8800000, 83000, 350000, 2000000, 9800000, 11000000], "C left in broken ligands by its first dose": [18, 23, 23, 23, 23, 23, 22]}, "r²SCAN+rVV10": {"outcomes": {"50 to 75 °C": "the cycles deposit an excess of the co-reactant's metal, with solid Al4C3 favoured; the co-reactant by itself, from the clean face, goes on depositing its own metal", "100 to 350 °C": "the cycles deposit an excess of the co-reactant's metal, with solid AlN favoured; the co-reactant by itself, from the clean face, goes on depositing its own metal", "375 to 650 °C": "the cycles deposit an excess of the co-reactant's metal, with solid C favoured; the co-reactant by itself, from the clean face, goes on depositing its own metal"}, "°C": [100, 150, 200, 250, 300, 350, 400], "Co in a cycle": [0, 0, 0, 0, 0, 0, 0], "Al in a cycle": [46000, 770000, 4300000, 2900000, 17000, 81000, 410000], "Co from the precursor alone, with no sink for its carbon": [0, 0, 0, 0, 0, 0, 0], "Co from the precursor alone, if its residues can form solids, and its carbon graphite, with no barrier": [0, 0.011, 0, 0, 0, 0, 0], "atoms from AlH3(N(CH3)3) alone, in one dose after a long exposure of the clean face": [46000, 770000, 4300000, 2900000, 17000, 81000, 410000], "C left in broken ligands by its first dose": [17, 19, 22, 23, 23, 23, 22]}, "optB88-vdW": {"outcomes": {"50 to 75 °C": "the cycles deposit an excess of the co-reactant's metal, with solid Al4C3 favoured; the co-reactant by itself, from the clean face, goes on depositing its own metal", "100 to 125 °C": "the cycles deposit an excess of the co-reactant's metal, with solid AlN favoured; the co-reactant by itself, from the clean face, goes on depositing its own metal", "150 to 175 °C": "the cycles deposit an excess of the co-reactant's metal, with solid Al4C3 favoured; the co-reactant by itself, from the clean face, goes on depositing its own metal", "200 to 225 °C": "the cycles deposit an excess of the co-reactant's metal, with solid C favoured; the co-reactant by itself, from the clean face, goes on depositing its own metal", "250 to 375 °C": "the cycles deposit an excess of the co-reactant's metal, with solid AlN favoured; the co-reactant by itself, from the clean face, goes on depositing its own metal", "400 to 650 °C": "the cycles deposit an excess of the co-reactant's metal, with solid C favoured; the co-reactant by itself, from the clean face, goes on depositing its own metal"}, "°C": [100, 150, 200, 250, 300, 350, 400], "Co in a cycle": [0, 0, 0, 0, 0, 0, 0], "Al in a cycle": [1400000, 11000000, 220000, 1100000, 5800000, 11000000, 11000000], "Co from the precursor alone, with no sink for its carbon": [0, 0, 0, 0, 0, 0, 0], "Co from the precursor alone, if its residues can form solids, and its carbon graphite, with no barrier": [0, 0, 0, 0, 0, 0, 0], "atoms from AlH3(N(CH3)3) alone, in one dose after a long exposure of the clean face": [1400000, 11000000, 220000, 1100000, 5800000, 11000000, 11000000], "C left in broken ligands by its first dose": [18, 23, 23, 23, 23, 23, 22]}, "RPBE": {"outcomes": {"50 to 400 °C": "the cycles deposit an excess of the co-reactant's metal; the co-reactant by itself, from the clean face, goes on depositing its own metal", "425 to 650 °C": "the cycles deposit an excess of the co-reactant's metal, with solid C favoured; the co-reactant by itself, from the clean face, goes on depositing its own metal"}, "°C": [100, 150, 200, 250, 300, 350, 400], "Co in a cycle": [0, 0, 0, 0, 0, 0, 0], "Al in a cycle": [73, 1900, 31000, 310000, 2100000, 10000000, 11000000], "Co from the precursor alone, with no sink for its carbon": [0, 0, 0, 0, 0, 0, 0], "Co from the precursor alone, if its residues can form solids, and its carbon graphite, with no barrier": [0, 0, 0, 0, 0, 0, 0], "atoms from AlH3(N(CH3)3) alone, in one dose after a long exposure of the clean face": [73, 1900, 31000, 310000, 2100000, 10000000, 11000000], "C left in broken ligands by its first dose": [0, 0, 0, 0, 0, 0, 0]}, "rev-vdW-DF2, if every adsorbate crowds every other": {"50 to 350 °C": "the cycles deposit an excess of the co-reactant's metal; the co-reactant by itself, from the clean face, goes on depositing its own metal", "375 to 525 °C": "the cycles deposit an excess of the co-reactant's metal, with solid Al4C3 favoured; the co-reactant by itself, from the clean face, goes on depositing its own metal", "550 to 650 °C": "the cycles deposit an excess of the co-reactant's metal; the co-reactant by itself, from the clean face, goes on depositing its own metal"}}, "one_simulated_cycle": {"about": "Cycle 100 of rev-vdW-DF2's simulation at 400 °C, on each nm². Only the largest amounts are given.", "doses": [{"dose": "Co(EtCp)2", "gases_given_off_less_taken_up": {"N(CH3)3(g)": 0.26}, "left_after_its_purge": {"Al*": 14, "CCHCHCHC*": 3.8, "Al(N(CH3)3)*": 1.3, "CCHCHCC*": 1.2, "AlH*": 0.49}}, {"dose": "AlH3(N(CH3)3)", "gases_given_off_less_taken_up": {"H2(g)": 16000000, "AlH3(N(CH3)3)(g)": -11000000, "N(CH3)3(g)": 11000000, "CH4(g)": 0.75, "HCN(g)": 0.69, "C2H4(g)": 0.31}, "left_after_its_purge": {"Al*": 14, "CCHCHCHC*": 3.9, "Al(N(CH3)3)*": 1.5, "CCHCHCC*": 1.1, "AlH*": 0.68}, "change_in_solids": {"Al(s)": 11000000}}]}, "simulated_window_up_to_400_°C": {"rev-vdW-DF2": "none", "r²SCAN+rVV10": "none", "optB88-vdW": "none", "RPBE": "none", "agreement": "No functional has one.", "rev-vdW-DF2, if every adsorbate crowds every other": "none"}}